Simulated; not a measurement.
{"reaction": "PH2(vinyl) → PH + C2H4", "what": "Reductive elimination of H–vinyl from vinylphosphine, in the gas", "ligands": {"vinyl": "vinyl"}, "about": "Each species is calculated as one uncharged molecule in vacuum, in its lowest form found, whatever its form in a real solid, liquid or vapour. Molecules are chosen to fill series, and some have never been made.", "series": ["Reductive elimination of H–vinyl from MH2(vinyl), in the gas", "Reductive elimination of H–X from PH2X, in the gas"], "method": {"program": "The DFT code, in Gaussian basis sets, with all electrons and scalar relativity (X2C).", "structures": "Shapes, conformers and spins were searched with the learned potential OrbMol-v2. The lowest few of each spin were then relaxed in PBE0-D3(BJ), which also gave the harmonic vibrations. That used x2c-TZVPPall on C and H, and the energies' basis on other atoms.", "energies": "Single points on those structures, each with a search for lower electronic states, in x2c-TZVPPall (quadruple zeta from K on) with added diffuse functions, and with no counterpoise correction. Open shells are unrestricted, and so is a singlet where that lowers it. Each species has the spin that is lowest in ωB97M-V, which is the main method. ωB97M(2) is a double hybrid.", "CCSD(T)": "On restricted Hartree–Fock orbitals, in x2c-TZVPPall, plus MP2's change on going to x2c-QZVPPall with added diffuse functions. Hf to Hg instead have cc-pwCVTZ-PP and cc-pwCVQZ-PP, with core potentials. The valence is correlated, with any shells just under it, and the rest is frozen. It isn't extrapolated to a complete basis.", "thermal_terms": "An ideal gas at 1 bar, of rigid rotors with PBE0-D3(BJ)'s unscaled harmonic vibrations. The entropy of modes under about 100 cm⁻¹ is damped by Grimme's formula. Only one conformer counts, so entropies and free energies of floppy molecules are rough. All the methods share these terms, and the spin–orbit shift.", "charges_and_bond_orders": "Intrinsic charges and spin populations come from the DFT code's own form of intrinsic atomic orbitals, and bond orders are Wiberg–Mayer indices in similar orbitals.", "spin_orbit_coupling": "Only degenerate radicals' first-order lowering is counted, from their PBE0 orbitals, or for a free atom from the DFT code's built-in PBE atom."}, "check_against_measurements": "This reaction counts as unchecked, as the check had too few cases like it. On 16 measured enthalpies of reductive elimination (of H2, CH4, SiH4 or a halogen, mostly from groups 13 and 14), ωB97M-V is off by a mean of 11 kJ/mol (3.7%), and passes the marks that were set beforehand.", "check_of_the_search": "Of 139 random reactions that were searched again, with 2.5 times the effort and other random starts, 0 of 263 species and 2 of 32 saddles came out over 4 kJ/mol lower. The largest fall in a barrier was 41 kJ/mol (13%). The reaction enthalpies moved by a mean of 0.1 kJ/mol (0.04%). That leaves out 1 whose repeat hadn't ended.", "doubts": ["Some of these results are doubtful; see the notes after them."], "products_less_reactants": {"enthalpy_at_298_K_kJ_per_mol": {"ωB97M-V": 207.0, "PBE0-D3(BJ)": 200.8, "r²SCAN-D4": 193.8, "ωB97M(2)": 201.4, "CCSD(T)": 191.4}, "agreement": "The 5 values agree on its sign. They span 16 kJ/mol, or 8% of ωB97M-V's.", "its_parts_kJ_per_mol": {"ωB97M-V electronic energy": 210.9, "spin–orbit shift": 0.0, "PBE0-D3(BJ) zero-point energy": -8.8, "heating to 298 K": 4.9}, "PBE0-D3(BJ)_entropy_at_298_K_J_per_mol_K": 134, "ωB97M-V_Gibbs_energy_at_1_bar_kJ_per_mol": {"298 K": 167, "500 K": 140, "700 K": 113}, "D3(BJ)_dispersion's_part_of_PBE0's_value_kJ_per_mol": 6.3}, "barrier": {"path": "One step, in the reactant's spin, in which a hydrogen moves from the centre to the ligand, which leaves. No other mechanism was searched, and one may be faster. No saddle in the product's spin was searched, nor the crossing to it, so the real rate may be higher or lower by powers of ten.", "search": "It's the lowest found in 24 tries with the learned potential OrbMol-v2, refined in PBE0-D3(BJ). It was followed downhill to both sides in PBE0-D3(BJ) too.", "check_against_measurements": "This reaction counts as unchecked, as the check had too few cases like it. A check on 9 measured activation energies (of β-hydride elimination from alkyls of B, Al and Ga, and of the decay of SiH4, Si2H6 and GeH4) missed its marks, as only 5 gave a saddle in PBE0. With ωB97M-V added for such saddles, 9 of the same cases give one, and ωB97M-V is off by a mean of 10 kJ/mol (6.3%), and most on Si2H6, whose saddle lies under its products. Its changes between like molecules are 83% off, and too few are clear for a verdict.", "notes": ["The saddle is a singlet, and leads to products of that spin or to their complex. Reaching the triplet product needs a change of spin, and a saddle in that spin may lie lower."], "from_the_separate_reactants_to_the_saddle_without_tunnelling": {"enthalpy_at_298_K_kJ_per_mol": {"ωB97M-V": 221.2, "PBE0-D3(BJ)": 194.8, "r²SCAN-D4": 184.0, "ωB97M(2)": 225.9, "CCSD(T)": 203.7}, "agreement": "The 5 values agree on its sign. They span 42 kJ/mol, or 19% of ωB97M-V's.", "its_parts_kJ_per_mol": {"ωB97M-V electronic energy": 230.4, "spin–orbit shift": 0.0, "PBE0-D3(BJ) zero-point energy": -8.7, "heating to 298 K": -0.5}, "PBE0-D3(BJ)_entropy_at_298_K_J_per_mol_K": 1, "ωB97M-V_Gibbs_energy_at_1_bar_kJ_per_mol": {"298 K": 221, "500 K": 220, "700 K": 220}, "D3(BJ)_dispersion's_part_of_PBE0's_value_kJ_per_mol": 0.4}, "saddle_in_PBE0-D3(BJ)": {"imaginary_wavenumber_cm⁻¹": 1029, "breaking": [{"bond": "P–H", "length_Å": 1.833, "order": 0.22}, {"bond": "P–C", "length_Å": 1.861, "order": 0.95}], "forming": [{"bond": "C–H", "length_Å": 1.177, "order": 0.68}], "moving_hydrogen's_intrinsic_charge_e": 0.23, "centre's_intrinsic_charge_e": 0.04, "atoms_Å": "P 0.000 0.000 0.000; H 1.072 -0.331 0.872; H -0.151 -1.821 -0.148; C -0.434 -1.795 -2.219; C 0.369 -1.431 -1.130; H -1.474 -1.499 -2.273; H -0.034 -2.394 -3.025; H 1.399 -1.776 -1.142"}}, "rates": {"method": "Transition-state theory for this one path, with no tunnelling or recrossing. It's capped where the step or its reverse would outrun the collisions of hard spheres 5 Å across. No saddle in the product's spin was searched, nor the crossing to it, so the real rate may be higher or lower by powers of ten. It's the forward rate alone, in the high-pressure limit, so a small molecule at a reactor's pressure can be far slower, and a surface far faster. The rates aren't checked against measurements, and an error of 10 kJ/mol changes one 8-fold at 300 °C. The methods share their entropies, whose error can be tenfold too, and isn't in the spread.", "200 °C": {"log10_of_the_rate_per_s": {"ωB97M-V": -11.3, "PBE0-D3(BJ)": -8.4, "r²SCAN-D4": -7.2, "ωB97M(2)": -11.9, "CCSD(T)": -9.4}, "spread_across_methods_in_powers_of_ten": 4.6, "in_ωB97M-V": {"set_by": "the saddle", "ΔH_kJ_per_mol": 221, "log10_of_the_prefactor_of_exp(−ΔH/RT)_per_s": 13.1}}, "300 °C": {"log10_of_the_rate_per_s": {"ωB97M-V": -7.0, "PBE0-D3(BJ)": -4.6, "r²SCAN-D4": -3.6, "ωB97M(2)": -7.4, "CCSD(T)": -5.4}, "spread_across_methods_in_powers_of_ten": 3.8, "in_ωB97M-V": {"set_by": "the saddle", "ΔH_kJ_per_mol": 221, "log10_of_the_prefactor_of_exp(−ΔH/RT)_per_s": 13.1}}, "400 °C": {"log10_of_the_rate_per_s": {"ωB97M-V": -3.9, "PBE0-D3(BJ)": -1.9, "r²SCAN-D4": -1.0, "ωB97M(2)": -4.3, "CCSD(T)": -2.6}, "spread_across_methods_in_powers_of_ten": 3.2, "in_ωB97M-V": {"set_by": "the saddle", "ΔH_kJ_per_mol": 221, "log10_of_the_prefactor_of_exp(−ΔH/RT)_per_s": 13.2}}}, "species": [{"species": "PH2(vinyl)", "name": "vinylphosphine", "formula": "C2H5P", "spin": "singlet", "starts_relaxed": {"by the learned potential": 32, "by DFT, until clearly higher": 4}, "in_PBE0-D3(BJ)": {"bonds_to_the_centre": [{"ligand": "H", "count": 2, "distances_Å": {"P–H": 1.422}, "bond_order": 0.97, "relaxed_force_constant_N_per_m": 325, "ligand's_intrinsic_charge_e": -0.01}, {"ligand": "vinyl", "count": 1, "distances_Å": {"P–C": 1.823}, "bond_order": 1.01, "relaxed_force_constant_N_per_m": 311, "ligand's_intrinsic_charge_e": -0.17}], "angles_degrees": {"C–P–H": [97], "H–P–H": [92]}, "centre's_charge_e": {"intrinsic": 0.18, "Bader": 1.55}, "dipole_moment_D": 1.1, "highest_filled_level_eV": -7.41, "orbital_gap_eV": 6.91, "zero_point_energy_kJ_per_mol": 157.2, "entropy_at_298_K_J_per_mol_K": 281, "strongest_harmonic_infrared_bands_[cm⁻¹,km/mol]": [[823, 25], [899, 26], [996, 36], [1032, 20], [2384, 109]], "atoms_Å": "P 0.000 0.000 0.000; H -0.980 -0.939 0.426; H -0.464 0.980 0.920; C 2.580 -0.816 0.465; C 1.383 -0.631 1.006; H 3.416 -1.190 1.046; H 2.766 -0.599 -0.582; H 1.225 -0.857 2.056"}}, {"species": "PH", "name": "phosphorus monohydride", "formula": "HP", "spin": "triplet", "⟨S²⟩_in_ωB97M-V": 2.004, "spins_tried": ["singlet", "triplet"], "starts_relaxed": {"by the learned potential": 18, "by DFT, until clearly higher": 2}, "in_PBE0-D3(BJ)": {"bonds_to_the_centre": [{"ligand": "H", "count": 1, "distances_Å": {"P–H": 1.427}, "bond_order": 1.0, "relaxed_force_constant_N_per_m": 323, "ligand's_intrinsic_charge_e": 0.02}], "centre's_charge_e": {"intrinsic": -0.02, "Bader": 0.52}, "centre's_intrinsic_spin_population": 2.04, "dipole_moment_D": 0.44, "highest_filled_level_eV": -7.4, "orbital_gap_eV": 4.52, "zero_point_energy_kJ_per_mol": 14.2, "entropy_at_298_K_J_per_mol_K": 196, "strongest_harmonic_infrared_bands_[cm⁻¹,km/mol]": [[2372, 63]], "atoms_Å": "P 0.000 0.000 0.000; H -0.622 0.498 1.184"}}, {"species": "C2H4", "name": "ethylene", "formula": "C2H4", "smiles": "C=C", "spin": "singlet"}], "notes_on_the_results": {"doubts": ["In ωB97M-V, the saddle is a mixture of spins (⟨S²⟩ is 0.49, against 0.00 for a pure singlet), and its energy isn't corrected for that."]}, "run_times": ["search over shapes, conformers and spins, with the learned potential OrbMol-v2, 3 runs (2 to 8 atoms): 14 to 26 s each on 4 vCPUs (AMD EPYC).", "PBE0-D3(BJ) relaxations and vibrations, in the DFT code, 3 runs (2 to 8 atoms): 7 to 56 s each on 4 vCPUs (AMD EPYC).", "single points in four functionals, with PBE0's charges and bond orders, in the DFT code, 4 runs (2 to 8 atoms): 8 to 63 s each on 4 vCPUs (AMD EPYC).", "CCSD(T) in a triple-zeta basis, and MP2 in a quadruple-zeta one, in the DFT code, 2 runs (8 atoms): 10 to 18 s each on 8 vCPUs (AMD EPYC).", "CCSD(T) in a triple-zeta basis, and MP2 in a quadruple-zeta one, in the DFT code, 2 runs (2 to 6 atoms): 4 to 5 s each on 4 vCPUs (AMD EPYC).", "search for the saddle point, with the learned potential OrbMol-v2 (8 atoms): 86 s on 4 vCPUs (AMD EPYC).", "PBE0-D3(BJ) saddle search and vibrations, in the DFT code (8 atoms): 146 s on 4 vCPUs (AMD EPYC)."]}